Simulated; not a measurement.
{"formula": "YRhPtIn", "space_group": "F-43m", "property": "plasma frequency and Fermi velocity", "method": {"name": "r²SCAN", "program": "The DFT code and BoltzTraP2 26.3.1", "known_error": "In our tests on 28 metals, its plasma frequencies missed the measured ones by 13% in the median and were mostly too high, most of all in the magnets Fe and FeSn, at 1.7 and 2.6 times the measured."}, "notes": ["BoltzTraP2 interpolated the bands from 104 irreducible k-points. The sums over the Fermi surface are at 300 K, without spin–orbit coupling. The plasma frequency is Drude's, unscreened. All electrons are taken to have one mean free path λ, which isn't calculated. Correlations that make electrons heavier are left out."], "values": {"plasma_frequency_eV": 5.79, "rms_fermi_velocity_1e5_m_per_s": 6.04, "resistivity_times_mean_free_path_1e-16_ohm_m2": 9.38}, "structure": {"cell": {"a": 6.681}, "sites": [["Y", "4a", 0, 0, 0], ["Rh", "4c", 0.25, 0.25, 0.25], ["Pt", "4d", 0.75, 0.75, 0.75], ["In", "4b", 0.5, 0.5, 0.5]], "relaxed_in": "r²SCAN", "starting_structure": "a calculated one from the Alexandria database"}, "ground_state": {"method": "r²SCAN", "program": "dft", "energy_above_hull_meV_per_atom": 87, "magnetic_order": "none"}, "notes_on_the_results": {"notes": ["On their own k-mesh, these sums have 0.66 states per eV and atom at the Fermi level."]}, "run_times": {"this_property": ["r²SCAN single point with band energies, 3 runs (4 atoms, 9×9×9 k-mesh): from 6 s (bands at 45 k-points) to 18 s (bands at 320 k-points) on 4 vCPUs (Intel Xeon), summing to 33 s.", "BoltzTraP2, band interpolation and Boltzmann transport, 2 runs (4 atoms, 3 bands): 10 s (45 irreducible k-points) and 10 s (104 irreducible k-points) on 4 vCPUs (AMD EPYC).", "Together these used 3.5 vCPU-minutes."]}}